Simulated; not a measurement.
{"formula": "Rh2O3", "space_group": "Pbcn", "property": "quasiparticle band gap", "method": {"name": "G₀W₀ from r²SCAN with the DFT code's correction for the incomplete basis, without phonons or spin–orbit coupling, but for the values that name the coupling", "program": "The DFT code, with the basis correction from", "known_error": "In our tests on 13 compounds of Ru, Pd, Os, Ir or Pt, G₀W₀ from r²SCAN with the basis correction and the self-energy's diagonal alone missed 8 measured band gaps by 0.1 eV on average (by 13% in the median) and by 0.3 at worst, and was too wide in 5 and too narrow in 3. It lay from 0.12 eV below to 0.54 eV above the 5 measured optical gaps, which excitons can lower, and differed from them by 10% in the median. Spin–orbit coupling was included in those tests. No compound of Rh was in those tests. No compound in those tests contains O, or has a measured gap over 2 eV, so the error may be larger here."}, "notes": ["For the gap with spin–orbit coupling, each band edge is moved as the coupling moves it in r²SCAN.", "Coordinates of k are in the reciprocal axes of the conventional cell.", "The remaining notes are on the crystal's structure and ground state.", "The measured crystal that matches it was made under high pressure, and may be only metastable at normal pressure."], "structure": {"cell": {"a": 7.265, "b": 5.183, "c": 5.389}, "sites": [["Rh", "8d", 0.1063, 0.2497, 0.0308], ["O", "4c", 0, 0.5511, 0.25], ["O", "8d", 0.1512, 0.1062, 0.3872]], "relaxed_in": "r²SCAN", "starting_structure": "a measured one from the Crystallography Open Database"}, "values": {"band_gap_eV": 1.51, "gap_type": "direct", "valence_top_at": "near k = (0, 0.17, 0)", "conduction_bottom_at": "near k = (0, 0.17, 0)", "least_direct_gap_eV": 1.51, "numerical_error_eV": 0.25, "quasiparticle_weight_at_valence_top": 0.7, "quasiparticle_weight_at_conduction_bottom": 0.71, "gap_between_the_same_states_in_r²SCAN_eV": 0.98, "gap_between_the_same_states_with_bare_exchange_eV": 11.1, "band_gap_with_spin_orbit_eV": 1.53, "gap_type_with_spin_orbit": "direct, or nearly so", "least_direct_gap_with_spin_orbit_eV": 1.53}, "measured": ["Measured on Rh2O3 (I, R-3c): band gap 1.4 eV.", "Measured on Rh2O3 (III, Pbca): band gap 1.2 eV.", "Measured on Rh2O3 (corundum, R-3c): optical gap 1.22 eV (298 K, indirect, reflectance)."], "ground_state": {"method": "r²SCAN", "program": "dft", "energy_above_hull_meV_per_atom": 0, "band_gap_eV": 0.98, "magnetic_order": "none"}, "notes_on_the_results": {"notes": ["On 64 k-points, with the screening and the empty bands cut off at 100 eV, G₀W₀'s gap is an unconverged 1.43 eV between the final edge states. Extrapolating the mesh, from 32 and 64 points, changes that by −0.01 eV. The DFT code's own correction for the incomplete basis, taken from two further runs on that finer mesh, one without it and one with it and with the program's own choice of bands and screening cutoff, changes it by +0.09 eV. An edge lies between the mesh's points, where the correction is interpolated. The numerical error is about ±0.25 eV, mostly from the basis. The basis's share of that error isn't measured for this crystal, but is taken as 40% of the correction, and at least 0.25 eV.", "The compact d levels of Rh converge very slowly with the basis in GW, so where they form a band edge, the gap rests on the DFT code's correction for that basis, and may be off by a few tenths of an eV. Its accuracy isn't established for Rh, where the error may be larger.", "Spin–orbit coupling changes r²SCAN's gap by under 0.02 eV.", "As is usual, this G₀W₀ takes only the self-energy's diagonal, and linearises the quasiparticle equation. The weights Z are from the runs without the basis correction.", "The DFT code gives the quasiparticle levels and their correction for the basis, and our own scripts extrapolate them in k-points and interpolate them onto a denser mesh of k-points."]}, "run_times": {"this_property": ["G₀W₀@r²SCAN quasiparticle energies with their ground state, 2 runs (20 atoms, 565 bands, 100 eV screening cutoff): 29 s (32 k-points) and 70 s (64 k-points) on 16 vCPUs (AMD EPYC).", "r²SCAN single point with band energies, 2 runs (20 atoms, 120 k-points): 13 s (bands at 2 k-points) and 15 s (bands at 17 k-points) on 4 vCPUs (AMD EPYC).", "G₀W₀@r²SCAN quasiparticle energies without the basis correction, with their ground state (20 atoms, 64 k-points, 565 bands, 100 eV screening cutoff): 10 min on 4 vCPUs (Intel Xeon).", "G₀W₀@r²SCAN quasiparticle energies with the basis correction, with their ground state (20 atoms, 64 k-points, 412 bands, 100 eV screening cutoff): 12 min on 4 vCPUs (Intel Xeon).", "r²SCAN+SOC single point with band energies (20 atoms, 72 k-points, with a search for the band edges over many further k-points): 18 s on 16 vCPUs (AMD EPYC).", "Together these used 2.1 vCPU-hours."]}}